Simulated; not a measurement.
{"formula": "Hf2Zr3", "space_group": "C2/c", "property": "orbital make-up of the electronic states", "method": {"name": "r²SCAN, with Löwdin's projections of the states", "program": "our DFT code", "known_error": "In our tests on 61 crystals, our DFT code and VASP agreed within 0.05 eV on a centre and 1 point on a share nine times in ten, but another choice of orbitals often changes a share by 10 to 60% of itself, and typically moves a centre by 0.1 eV, or by 0.3 for an early metal's d and 0.7 for a metal's p."}, "notes": ["Our DFT code projects the states on free atoms' orbitals, made orthogonal by Löwdin's method, and our own script averages over energy, so counts and shares are approximate.", "A shell's centre is the mean energy of the middle 80% of its filled states, over all its element's atoms, and its marks are the means around their 10% and 90% points. Its count includes its share of the bonds, so a formally empty shell has one too.", "Energies are from the Fermi level, and states are counted down to −17 eV. A shell may have gaps between its marks, so its centre is a mean and needn't be a level. Weight in a distant band can pull a mark far out, and the centre too.", "Densities of states are of both spins, and are converged to about 5%, except beside narrow peaks and in dips. Those at the Fermi level are averaged over about 0.1 eV, so beside a steep edge they take in its tail.", "The rest of the states lies in shells that aren't named, such as most elements' outer s, or in no orbital, as between the atoms. Most metals' empty p shells aren't projected on, so their neighbours' counts and shares take in part of that weight.", "These states are calculated without spin–orbit coupling, which would split Hf 5d."], "structure": {"cell": {"a": 10.721, "b": 5.591, "c": 8.228, "beta": 110.88}, "sites": [["Hf", "8f", 0.1005, 0.1648, 0.4503], ["Zr", "4e", 0, 0.6712, 0.25], ["Zr", "8f", 0.1978, 0.3346, 0.1493]], "relaxed_in": "r²SCAN", "starting_structure": "a calculated one from the Alexandria database"}, "values": {"filled_shells": {"Hf 5d": {"electrons_per_atom": 3.0, "centre_eV": -1.63, "lower_mark_eV": -3.0, "upper_mark_eV": -0.5}, "Zr 4d": {"electrons_per_atom": 3.1, "centre_eV": -1.64, "lower_mark_eV": -3.1, "upper_mark_eV": -0.5}}, "states_at_the_fermi_level_per_eV_per_atom": 0.71, "mean_states_per_eV_per_atom_in_ranges_from_the_fermi_level": {"−1.5 to 0 eV": 1.1, "−0.3 to 0 eV": 0.62, "0 to 0.3 eV": 1.13, "0 to 1.5 eV": 1.51}, "shares_at_the_fermi_level_percent": {"Zr 4d": 55, "Hf 5d": 33, "the rest": 11}, "states_at_the_fermi_level_per_eV_per_atom_of_its_element": {"Hf 5d": 0.59, "Zr 4d": 0.65}}, "ground_state": {"method": "r²SCAN", "program": "our DFT code", "energy_above_hull_meV_per_atom": 39, "magnetic_order": "none"}, "notes_on_the_results": {"notes": ["Within 1.5 eV of the Fermi level the density of states, per eV and atom and averaged over about 0.1 eV, is highest (1.69) at +0.35 eV. Within 1.5 eV of the Fermi level it is lowest (0.58) at −0.35 eV."]}, "run_times": {"this_property": ["Our DFT code, r²SCAN single point with density of states (10 atoms, 245 k-points, 1,764-point k-mesh for the density of states): 72 s on 16 vCPUs (AMD EPYC)."]}}